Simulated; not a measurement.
{"formula": "Y2IrSn6", "space_group": "Cmmm", "property": "plasma frequency and Fermi velocity", "method": {"name": "r²SCAN", "program": "The DFT code and BoltzTraP2 26.3.1", "known_error": "In our tests on 28 metals, its plasma frequencies missed the measured ones by 13% in the median and were mostly too high, most of all in the magnets Fe and FeSn, at 1.7 and 2.6 times the measured."}, "notes": ["BoltzTraP2 interpolated the bands from 2895 irreducible k-points. The sums over the Fermi surface are at 300 K, without spin–orbit coupling. The plasma frequency is Drude's, unscreened. All electrons are taken to have one mean free path λ, which isn't calculated. Correlations that make electrons heavier are left out.", "The remaining notes are on the crystal's structure and ground state.", "r²SCAN puts grey tin, the reference for Sn, about 0.1 eV per atom too far below white tin, the metal (against the real difference in Mehl et al., arXiv:2010.07168). So a metal's formation energy can be about 0.1 eV too high for each Sn atom, as our fit to measured intermetallics also finds, with a wide scatter. That changes its energy above the hull only where elemental Sn is a competing phase."], "values": {"plasma_frequency_eV": 4.29, "rms_fermi_velocity_1e5_m_per_s": 6.7, "resistivity_times_mean_free_path_1e-16_ohm_m2": 18.7, "lowest_plasma_frequency_eV": 3.17, "highest_plasma_frequency_eV": 5.24, "resistivity_times_mean_free_path_along_best_axis_1e-16_ohm_m2": 13.2, "resistivity_times_mean_free_path_along_worst_axis_1e-16_ohm_m2": 31.3}, "structure": {"cell": {"a": 4.346, "b": 23.226, "c": 4.45}, "sites": [["Y", "4i", 0, 0.1774, 0], ["Ir", "2c", 0.5, 0, 0.5], ["Sn", "4i", 0, 0.4305, 0], ["Sn", "4j", 0, 0.0714, 0.5], ["Sn", "4j", 0, 0.2928, 0.5]], "relaxed_in": "r²SCAN", "starting_structure": "a calculated one, made by putting other elements into a structure from the Materials Project or the Crystallography Open Database and relaxing it with the learned potential PET-OMat"}, "ground_state": {"method": "r²SCAN", "program": "dft", "energy_above_hull_meV_per_atom": 46, "magnetic_order": "none"}, "notes_on_the_results": {"notes": ["The plasma frequency is 5.24 eV along a, 4.20 along c and 3.17 along b, with a root mean square of 4.29. On their own k-mesh, these sums have 0.39 states per eV and atom at the Fermi level.", "The resistivity times λ is 13.2 × 10⁻¹⁶ Ω m² along a, 19.1 along c and 31.3 along b, with a harmonic mean of 18.7."]}, "run_times": {"this_property": ["r²SCAN single point with band energies, 10 runs (9 atoms, 243 k-points): from 11 s (bands at 85 k-points) to 40 s (bands at 1,448 k-points) on 16 vCPUs (AMD EPYC), summing to 3.4 min.", "BoltzTraP2, band interpolation and Boltzmann transport, 5 runs (9 atoms, 5 bands): from 5 s (85 irreducible k-points) to 67 s (2,895 irreducible k-points) on 4 vCPUs (AMD EPYC), summing to 98 s.", "Together these used 61 vCPU-minutes."]}}